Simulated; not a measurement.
{"material": "amorphous SiO₂/largely crystalline HfO₂ with an oxide layer of Y, at 10.9×10¹⁴ cations/cm²", "family": "thinner and thicker dipole layers between amorphous silica and largely crystalline hafnia", "design": {"dopant": "Y", "codopant": null, "share": 50, "cations": 12}, "added_cations_1e14_per_cm2": {"Y": 10.88}, "method": "Learned potentials made this structure. NEP89 quenched the two films, and PET-MAD relaxed them, and then, with every mass set to 25 u, melted the middle of the stack at 5000 K, held it at 3200 K for 4.5 ps, cooled it to 1400 K in 9 ps and then to 100 K, and relaxed it. r²SCAN at 500 eV (PAW, Γ point, dipole correction) then relaxed it for up to 12 steps, towards 0.12 eV/Å. Atoms tagged 0 stayed where the potentials put them, and those tagged 2 moved as one body. The undoped stacks' and crystalline oxides' values were calculated beforehand in the DFT code, with the same PAW files. A threshold shift is the vacuum step of a blank, which is the same stack with a layer of HfO₂, less this stack's. The blank's layer has as many cations as this one. What HSE06 adds to the blank is taken from a blank with eight. No cell was tested for whether bonds still join the silica to the hafnia.", "check_against_measurements": "At this dose the method failed its check. With La, Al and Y, mean shifts from the blank were 0.37 V off, where predicting no shift gives 0.29, though the three came out in the measured order. From the stack with no layer, which wasn't the check's zero, they were 0.20 V off. The measured values were interpolated or scaled from other doses, and the other elements and quantities are unchecked at this one. Measured with Y alone, in other stacks: −0.14 V for 0.1 nm of its oxide, and −0.22 V for 0.7 nm (Zheng et al., IEEE Transactions on Electron Devices, 2022).", "limits": "There is no silicon channel, gate metal or fixed charge, and the layer was put at the interface by hand. The potentials have no explicit long-range electrostatics. PET-MAD's energies favour large dipoles more than r²SCAN's do, so it probably exaggerates differences between layers. The slab's free faces can set its gap. The melt's height is fixed by an assumed volume for each oxide, which the added thickness mostly repeats.", "note": "This is one small glass. Its step scatters from glass to glass by 0.6 to 1.2 V, depending on the layer, so only the mean of many is a prediction. A state's shares are as the DFT code divides it among the atoms, and another division would give other shares.", "zero_of_the_shifts": "The blank only adds HfO₂ to HfO₂, which should shift nothing, yet its vacuum step lies 0.41 ± 0.05 V from that of the stack with no layer, for an unknown cause. So the zero of these shifts is unsure by about that much, and those from the blank were mostly more negative than the measured ones.", "threshold_shift_of_all_cells_V": {"mean": -0.667, "standard_error": 0.079, "cells": 128, "mean_from_the_stack_with_no_layer": -0.257}, "r2SCAN": {"vacuum_step_hafnia_less_silica_eV": -0.107, "slab_gap_eV": 4.082, "highest_filled_state_shares": {"Si": 0.0, "O": 0.95, "Hf": 0.04, "Y": 0.02}, "lowest_empty_state_shares": {"Si": 0.13, "O": 0.68, "Hf": 0.01, "Y": 0.19}, "threshold_shift_V": -2.455, "largest_force_left_eV_per_angstrom": 0.097, "dopants": {"Y": {"effective_coordination_number": 5.03, "oxygen_bond_angstrom": 2.246, "share_of_its_oxygens_on_Si": 0.49, "share_of_its_oxygens_on_Hf": 0.51}}, "Si_O_Si_bridges": 39, "oxygens_on_one_Si": 18, "O_O_bonds": 0}, "structure_from_the_learned_potentials": {"cell_angstrom": [10.5, 10.5, 31.0], "elements": "Si O O O O O Si Si Si O O Si O O O O Si O Si O O Si Si O O O Si O O Si O O Si Si O Si O Si O O Si Si Si O O O O O Si O O O O O O O O O Si O O O Si O Si O Si O O O Si O Hf Hf Hf O O O O O O O O O O O O Hf Hf Hf O O Hf Hf Hf O Hf Hf O Hf Hf O O O O O Hf O O O Hf Hf O Hf O O O Hf O Hf O O O O O O O O Hf O O O O O O Hf Hf Hf O Hf O O O O O O O Y O Y Y O Y O Y O O O O Y Y O O Y O Y Y O O O Y Y O O", "tags": "111000101110100101011000000101000111100011001001010100101011011010010101222211222112211111121122212121211122111121112212211112222212212122211122111111111111111111111111111111", "positions_angstrom": [[10.328, 5.477, 13.068], [9.111, 5.151, 10.055], [2.448, 0.743, 13.594], [1.648, 9.165, 5.851], [3.771, 7.743, 5.474], [7.476, 1.032, 6.114], [9.968, 3.374, 15.252], [8.667, 5.42, 8.528], [8.585, 4.093, 11.186], [6.473, 7.055, 14.391], [7.126, 3.725, 10.542], [5.131, 8.196, 6.26], [5.041, 8.453, 12.316], [7.151, 5.95, 8.408], [3.136, 3.356, 7.417], [7.982, 0.885, 16.13], [9.757, 3.975, 6.505], [10.386, 6.969, 13.642], [4.71, 3.02, 7.389], [4.541, 10.052, 10.212], [1.892, 4.338, 9.588], [0.182, 9.459, 6.467], [2.316, 7.725, 6.17], [6.136, 0.165, 8.137], [9.752, 8.157, 6.13], [8.655, 4.036, 7.694], [6.038, 0.501, 6.577], [9.323, 2.729, 11.563], [9.465, 2.635, 5.7], [2.043, 4.457, 11.204], [4.958, 1.707, 6.451], [1.26, 6.576, 5.751], [10.224, 6.617, 6.315], [3.972, 8.852, 11.155], [4.316, 4.176, 13.939], [5.894, 2.706, 10.357], [6.339, 2.572, 14.628], [5.891, 5.716, 7.419], [1.317, 1.88, 8.718], [0.708, 3.971, 7.222], [6.047, 10.287, 9.687], [4.66, 4.459, 12.378], [0.189, 0.71, 8.877], [9.818, 6.382, 7.887], [0.478, 9.656, 13.258], [0.458, 9.828, 8.043], [9.933, 0.17, 5.752], [6.55, 1.198, 10.465], [9.016, 1.282, 6.468], [0.83, 5.358, 11.811], [6.062, 6.858, 6.245], [10.365, 0.455, 10.456], [9.345, 1.273, 8.089], [4.539, 5.926, 8.31], [3.685, 7.606, 10.156], [2.402, 7.455, 7.78], [2.579, 9.353, 11.775], [9.585, 5.311, 5.577], [9.837, 8.492, 13.745], [3.465, 5.172, 11.553], [4.741, 8.423, 7.831], [5.507, 0.241, 15.143], [6.978, 1.084, 14.847], [5.104, 2.772, 8.933], [2.145, 9.657, 13.319], [5.697, 9.625, 5.754], [1.774, 3.389, 8.287], [8.597, 4.153, 15.733], [5.662, 4.224, 6.819], [6.022, 5.297, 12.422], [3.788, 7.325, 8.587], [7.087, 9.242, 10.342], [4.401, 4.48, 25.087], [7.901, 9.732, 25.105], [6.151, 1.815, 23.99], [7.901, 0.7, 23.712], [1.223, 9.834, 20.168], [2.955, 3.99, 18.267], [6.153, 8.438, 25.474], [4.402, 3.227, 23.502], [7.905, 8.482, 23.519], [4.952, 2.934, 19.814], [0.512, 4.613, 19.249], [6.149, 5.627, 25.519], [6.148, 0.381, 25.526], [8.111, 2.816, 19.16], [5.49, 9.864, 21.373], [10.128, 0.575, 20.309], [4.487, 1.115, 20.789], [4.458, 8.007, 21.297], [6.262, 7.25, 21.911], [4.401, 0.699, 23.704], [7.559, 9.39, 21.527], [0.69, 8.239, 21.356], [4.401, 9.734, 25.102], [0.901, 0.701, 23.705], [0.901, 4.481, 25.092], [4.815, 0.216, 17.33], [4.404, 8.479, 23.518], [4.811, 3.444, 17.845], [7.9, 4.479, 25.09], [0.238, 4.418, 14.224], [2.651, 0.384, 25.523], [4.924, 2.976, 11.641], [5.594, 5.044, 16.932], [0.182, 2.996, 16.677], [2.653, 7.07, 23.999], [9.648, 3.188, 25.465], [6.692, 4.626, 21.326], [1.093, 7.306, 19.6], [0.584, 3.649, 21.187], [7.679, 0.942, 18.301], [9.654, 8.44, 25.475], [7.792, 2.921, 21.222], [3.751, 2.141, 16.499], [6.058, 1.902, 17.509], [7.902, 5.955, 23.707], [9.65, 1.818, 23.994], [2.596, 7.536, 21.909], [9.653, 7.071, 24.0], [2.653, 5.628, 25.52], [9.644, 0.422, 18.289], [9.234, 4.471, 21.15], [9.666, 2.03, 21.828], [0.89, 2.119, 19.926], [2.652, 3.188, 25.457], [0.897, 3.228, 23.508], [9.652, 0.383, 25.526], [2.651, 1.817, 23.988], [7.901, 3.228, 23.505], [2.308, 4.679, 21.2], [9.651, 5.628, 25.52], [0.903, 5.952, 23.706], [9.652, 9.667, 21.681], [0.902, 8.478, 23.518], [7.959, 6.199, 20.87], [0.901, 9.735, 25.101], [6.152, 7.07, 23.998], [6.15, 3.186, 25.459], [2.265, 5.651, 19.322], [6.066, 1.996, 21.901], [4.364, 6.123, 20.13], [4.403, 5.953, 23.701], [2.651, 8.44, 25.472], [2.81, 8.647, 14.324], [8.685, 8.613, 12.595], [4.077, 8.64, 19.492], [4.102, 2.062, 14.381], [3.022, 1.826, 21.81], [6.517, 4.83, 14.896], [10.167, 0.267, 16.044], [7.826, 8.155, 20.148], [6.918, 7.266, 12.264], [1.619, 0.06, 16.997], [9.156, 4.397, 18.135], [4.428, 8.802, 16.773], [2.03, 3.025, 11.914], [6.369, 9.967, 18.264], [7.853, 5.832, 18.939], [0.585, 1.656, 12.415], [4.914, 8.572, 14.67], [7.576, 0.526, 13.468], [10.068, 1.953, 14.426], [2.221, 8.856, 18.343], [3.004, 6.774, 17.813], [4.521, 4.274, 21.504], [1.844, 2.082, 17.934], [9.656, 7.007, 21.874], [3.658, 0.761, 18.892], [7.92, 0.621, 20.39], [5.087, 7.1, 18.167], [8.345, 0.112, 11.533], [9.542, 8.89, 15.246], [8.76, 5.137, 12.526]]}, "structure_after_r2SCAN": {"cell_angstrom": [10.5, 10.5, 31.0], "elements": "Si O O O O O Si Si Si O O Si O O O O Si O Si O O Si Si O O O Si O O Si O O Si Si O Si O Si O O Si Si Si O O O O O Si O O O O O O O O O Si O O O Si O Si O Si O O O Si O Hf Hf Hf O O O O O O O O O O O O Hf Hf Hf O O Hf Hf Hf O Hf Hf O Hf Hf O O O O O Hf O O O Hf Hf O Hf O O O Hf O Hf O O O O O O O O Hf O O O O O O Hf Hf Hf O Hf O O O O O O O Y O Y Y O Y O Y O O O O Y Y O O Y O Y Y O O O Y Y O O", "tags": "111000101110100101011000000101000111100011001001010100101011011010010101222211222112211111121122212121211122111121112212211112222212212122211122111111111111111111111111111111", "positions_angstrom": [[10.256, 5.55, 13.013], [9.095, 5.19, 10.047], [2.372, 0.755, 13.418], [1.648, 9.165, 5.851], [3.771, 7.743, 5.474], [7.476, 1.032, 6.114], [9.817, 3.481, 15.094], [8.667, 5.42, 8.528], [8.566, 4.12, 11.157], [6.28, 7.197, 14.171], [7.134, 3.699, 10.495], [5.131, 8.196, 6.26], [4.842, 8.711, 12.223], [7.151, 5.95, 8.408], [3.136, 3.356, 7.417], [7.784, 1.038, 15.853], [9.757, 3.975, 6.505], [10.283, 7.06, 13.53], [4.71, 3.02, 7.389], [4.332, 10.169, 10.067], [1.818, 4.309, 9.598], [0.182, 9.459, 6.467], [2.316, 7.725, 6.17], [6.136, 0.165, 8.137], [9.752, 8.157, 6.13], [8.655, 4.036, 7.694], [6.038, 0.501, 6.577], [9.345, 2.759, 11.42], [9.465, 2.635, 5.7], [1.987, 4.522, 11.203], [4.958, 1.707, 6.451], [1.26, 6.576, 5.751], [10.224, 6.617, 6.315], [3.771, 8.987, 11.05], [4.314, 4.459, 13.756], [5.865, 2.739, 10.358], [6.206, 2.724, 14.294], [5.891, 5.716, 7.419], [1.317, 1.88, 8.718], [0.708, 3.971, 7.222], [5.889, 10.328, 9.675], [4.63, 4.672, 12.191], [0.189, 0.71, 8.877], [9.818, 6.382, 7.887], [0.299, 9.763, 13.201], [0.458, 9.828, 8.043], [9.933, 0.17, 5.752], [6.414, 1.199, 10.488], [9.016, 1.282, 6.468], [0.762, 5.423, 11.756], [6.062, 6.858, 6.245], [10.359, 0.452, 10.434], [9.345, 1.273, 8.089], [4.539, 5.926, 8.31], [3.657, 7.657, 10.131], [2.402, 7.455, 7.78], [2.323, 9.398, 11.598], [9.585, 5.311, 5.577], [9.673, 8.556, 13.634], [3.385, 5.311, 11.392], [4.741, 8.423, 7.831], [5.32, 0.405, 14.821], [6.796, 1.231, 14.571], [5.104, 2.772, 8.933], [1.969, 9.692, 13.182], [5.697, 9.625, 5.754], [1.774, 3.389, 8.287], [8.447, 4.289, 15.5], [5.662, 4.224, 6.819], [5.972, 5.51, 12.041], [3.788, 7.325, 8.587], [6.885, 9.244, 10.328], [4.17, 4.618, 24.74], [7.67, 9.87, 24.758], [5.919, 1.954, 23.643], [7.67, 0.838, 23.365], [1.01, 9.999, 19.839], [2.744, 4.166, 17.937], [5.921, 8.576, 25.127], [4.171, 3.365, 23.155], [7.673, 8.62, 23.172], [4.741, 3.069, 19.456], [0.326, 4.814, 18.951], [5.917, 5.765, 25.172], [5.916, 0.519, 25.179], [7.882, 3.002, 18.839], [5.278, 10.013, 21.089], [9.92, 0.734, 19.992], [4.286, 1.238, 20.449], [4.236, 8.146, 21.005], [6.034, 7.379, 21.577], [4.17, 0.838, 23.358], [7.34, 9.565, 21.2], [0.468, 8.397, 21.005], [4.169, 9.872, 24.754], [0.669, 0.839, 23.358], [0.669, 4.619, 24.745], [4.604, 0.452, 16.997], [4.172, 8.618, 23.171], [4.603, 3.647, 17.523], [7.668, 4.618, 24.743], [0.205, 4.537, 14.185], [2.419, 0.522, 25.176], [4.855, 3.116, 11.57], [5.435, 5.246, 16.66], [-0.062, 3.078, 16.531], [2.421, 7.208, 23.652], [9.416, 3.326, 25.118], [6.467, 4.771, 21.005], [0.894, 7.478, 19.244], [0.365, 3.817, 20.855], [7.458, 1.157, 17.999], [9.422, 8.578, 25.128], [7.57, 3.075, 20.902], [3.556, 2.344, 16.152], [5.861, 2.125, 17.138], [7.67, 6.093, 23.36], [9.419, 1.956, 23.647], [2.359, 7.66, 21.558], [9.421, 7.209, 23.653], [2.421, 5.767, 25.173], [9.405, 0.543, 17.999], [9.0, 4.634, 20.766], [9.448, 2.196, 21.495], [0.663, 2.289, 19.604], [2.421, 3.326, 25.11], [0.665, 3.366, 23.161], [9.421, 0.521, 25.179], [2.42, 1.955, 23.641], [7.669, 3.366, 23.158], [2.111, 4.806, 20.875], [9.419, 5.766, 25.173], [0.671, 6.091, 23.359], [9.427, 9.816, 21.343], [0.67, 8.617, 23.171], [7.71, 6.36, 20.565], [0.67, 9.873, 24.754], [5.92, 7.209, 23.651], [5.918, 3.324, 25.112], [2.092, 5.829, 19.022], [5.824, 2.155, 21.55], [4.17, 6.268, 19.824], [4.171, 6.091, 23.354], [2.42, 8.579, 25.125], [2.601, 8.621, 14.131], [8.584, 8.66, 12.428], [3.88, 8.813, 19.226], [3.945, 2.287, 14.039], [2.818, 1.937, 21.452], [6.422, 4.998, 14.71], [9.95, 0.353, 15.829], [7.557, 8.324, 19.816], [6.711, 7.516, 12.067], [1.422, 0.203, 16.678], [8.959, 4.608, 17.9], [4.22, 9.014, 16.554], [2.064, 3.143, 12.025], [6.11, 10.226, 18.008], [7.558, 6.001, 18.635], [0.549, 1.731, 12.344], [4.708, 8.677, 14.51], [7.485, 0.627, 13.25], [9.937, 2.082, 14.234], [2.073, 9.014, 18.027], [2.879, 6.933, 17.52], [4.31, 4.388, 21.172], [1.671, 2.226, 17.659], [9.431, 7.161, 21.518], [3.423, 0.914, 18.552], [7.699, 0.808, 20.081], [4.958, 7.273, 17.938], [8.301, 0.146, 11.404], [9.279, 8.935, 15.109], [8.714, 5.112, 12.507]]}, "run_times": ["melt and quench of 2 cells with the learned potential PET-MAD, 64 runs (174 atoms): 2,222 to 5,512 s each on 4 vCPUs (AMD EPYC, Intel Xeon).", "r²SCAN relaxation, 128 runs (174 atoms): 111 to 937 s each on 16 vCPUs (AMD EPYC, Intel Xeon).", "HSE06 single point, 4 runs (174 atoms): 446 to 554 s each on 16 vCPUs (AMD EPYC)."]}